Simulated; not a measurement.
{"formula": "MgNiPuO6", "space_group": "C2/c", "property": "relaxed structure and formation energy", "method": {"name": "r²SCAN+U (U = 2.4 eV on Ni)", "program": "dft", "known_error": "On oxides and halides with a U in our tests, it missed measured formation enthalpies by 0.03 eV per atom and volumes by 1% on average."}, "notes": ["A learned potential took the relaxation's first steps, and DFT finished it. No distortion of lower symmetry was looked for, except any that an order of spins or orbitals brings, so the crystal may be unstable against one.", "The values with spin–orbit coupling rest on a further run, with no atom moved and the spins started along c. All the others leave it out. With Pa to Cm we haven't tested the coupling's effect on the formation energy against measurement, and it can differ much between functionals and between programs.", "The hull is built from a list of measured and predicted phases of these elements, in the same method. Most of those were relaxed by a learned potential and then loosely by DFT, which in a few left the potential's cell as it was.", "The energies of the metals with a U, and of O₂, F₂ and Cl₂, each have a shift that is fitted to measured formation enthalpies.", "The density takes Pu's mass number as 244.", "A label such as O1 counts that element's sites, in the structure's order.", "Our list of phases has no other structure of this formula, so none was compared.", "A partly filled 5f shell has several states in r²SCAN, and a calculation can end in one that is up to 0.1 eV per atom above the lowest, with another gap and another ranking of the magnetic orders. An order of the 5f electrons can distort a crystal far more here than it really does: in our tests it strained a cubic one by 3.5%.", "The moments on plutonium are the spins alone, without the orbital moment, which opposes the spin and is usually as large or larger. The real moments on plutonium, and their order, may be quite different, or they may vanish.", "Plutonium has no stable isotope, so this crystal is radioactive.", "r²SCAN+U can choose the wrong magnetic order, or give one to a crystal that really has none."], "caution": "Some of these results are doubtful; see the notes after them.", "values": {"formation_energy_eV_per_atom": -2.102, "energy_above_hull_meV_per_atom": 90, "band_gap_eV": 0.77, "gap_is_direct": false, "least_direct_gap_eV": 0.87, "density_g_per_cm3": 6.91, "volume_Å3_per_atom": 11.29, "magnetic_order": "ferrimagnetic", "kind_of_order_is_decided_in_this_method": true, "net_moment_μB_per_formula_unit": 0.0, "formation_energy_with_spin_orbit_eV_per_atom": -2.175, "band_gap_with_spin_orbit_eV": 0.75, "dimensions_of_bonding": 3, "is_polar": false, "nearest_neighbours_Å": {"Ni–O": 1.87, "Pu–O": 1.94, "Mg–O": 2.09}, "neighbours": {"Mg": "6 O (2 at 2.09, 2 at 2.11 and 2 at 2.16 Å) [MgO₆ octahedron]", "Ni": "6 O (2 at 1.87, 2 at 1.92 and 2 at 2.11 Å) [NiO₆ octahedron, uneven bonds, angles 86 to 94°]", "Pu": "6 O (2 at 1.94, 2 at 1.99 and 2 at 2.07 Å) [PuO₆ octahedron, angles 82 to 94°]", "O1": "1 Ni at 1.92 Å, 1 Pu at 1.99 Å and 1 Mg at 2.16 Å", "O2": "1 Ni at 1.87 Å, 1 Pu at 2.07 Å and 1 Mg at 2.11 Å", "O3": "1 Pu at 1.94 Å, 1 Mg at 2.09 Å and 1 Ni at 2.11 Å"}, "shortest_distances_of_other_pairs_Å": {"Ni–Pu": 2.9, "Mg–Ni": 3.61, "Mg–Pu": 3.67}, "lowest_mixture_of_other_formulas": [{"formula": "Mg4Ni3O8", "space_group": "I4/mmm", "share_of_atoms": 0.417, "formation_energy_eV_per_atom": -2.152, "structure_is_from": "our own calculations"}, {"formula": "PuO2", "space_group": "Fm-3m", "share_of_atoms": 0.333, "formation_energy_eV_per_atom": -3.679, "structure_is_from": "the Materials Project"}, {"formula": "O2", "share_of_atoms": 0.191}, {"formula": "Ni7O8", "space_group": "Fm-3m", "share_of_atoms": 0.059, "formation_energy_eV_per_atom": -1.166, "structure_is_from": "our own calculations"}], "energy_above_that_mixture_meV_per_atom": 90}, "structure": {"cell": {"a": 5.197, "b": 8.556, "c": 9.147, "beta": 91.81}, "sites": [["Mg", "4a", 0, 0, 0], ["Ni", "4e", 0, 0.326, 0.25], ["Pu", "4e", 0, 0.6652, 0.25], ["O", "8f", 0.1478, 0.4898, 0.3681], ["O", "8f", 0.1621, 0.1709, 0.3637], ["O", "8f", 0.1621, 0.1739, 0.871]], "relaxed_in": "r²SCAN+U (U = 2.4 eV on Ni)", "before_relaxation": {"source": "a calculated one from the Alexandria database", "space_group": "P-31c", "cell": {"a": 5.182, "c": 9.162}, "sites": [["Mg", "2b", 0, 0, 0], ["Ni", "2c", "1/3", "2/3", 0.25], ["Pu", "2d", "2/3", "1/3", 0.25], ["O", "12i", 0.0102, 0.3463, 0.632]]}}, "notes_on_the_results": {"notes": ["The crystal's relaxation began in space group P-31c with 18 atoms in the primitive cell, and didn't keep that symmetry.", "Through its 6 O, Mg shares corners with 6 Ni and 6 Pu. Through its 6 O, Ni shares edges with 3 Pu, and corners with 6 Mg. Through its 6 O, Pu shares edges with 3 Ni, and corners with 6 Mg.", "The formation energy is relative to hcp Mg, Ni's fitted energy, distorted δ-Pu (not its usual form, antiferromagnetic in r²SCAN, unlike the real metal) and O₂'s fitted energy.", "Occupations of the d shells' natural orbitals, out of 1 for each spin, with U = 2.4 eV on Ni: Ni, majority 0.99 × 4, 0.61 and minority 0.99 × 2, 0.98, 0.38, 0.24.", "The electrons with a U may settle in several states, and this is the lowest that a search found in this cell.", "The band gap is indirect, from a point near k = (0.45, 0.02, −0.44) to Γ. Both edges of the gap belong to the spin of the positive moments. The least direct gap within one spin lies at a point near k = (0.37, 0, 0.39). r²SCAN puts the filled 5f levels of plutonium too high and the empty ones too low, so the real gap may be much wider than r²SCAN's, as it was by 1.5 to 2 eV in our tests of three dioxides. Here k is in the reciprocal axes of the conventional cell."]}, "run_times": {"relaxation_and_ground_state": ["The learned potential PET-OMat, first guess at the structure, which DFT may not use (18 atoms): 7 s on 4 vCPUs (Intel Xeon).", "r²SCAN+U single point, 11 runs: from 33 s to 83 s (both of those: 18 atoms, 48 k-points, spin-polarised) on 4 vCPUs (Intel Xeon), summing to 10 min.", "r²SCAN+U single point, 93 runs (spin-polarised): from 8 s (18 atoms, 96 k-points, light settings) to 11 min (36 atoms, 96 k-points, light settings) on 16 vCPUs, summing to 2.2 h.", "r²SCAN+U search for the lowest filling of the orbitals, 4 runs (spin-polarised, light settings): from 32 s to 2.1 min (both of those: 18 atoms, 18 k-points) on 4 vCPUs (Intel Xeon), summing to 5.7 min.", "r²SCAN+U relaxation, 10 runs (spin-polarised): from 95 s (18 atoms, 180 k-points, 2 steps) to 12 min (36 atoms, 90 k-points, 11 steps) on 16 vCPUs, summing to 35 min.", "r²SCAN+U single point with band energies, 4 runs (18 atoms, spin-polarised): from 13 s (60 k-points, bands at 19 k-points) to 69 s (180 k-points, bands at 206 k-points) on 16 vCPUs, summing to 3.2 min.", "r²SCAN+U+SOC single point with band energies (18 atoms, 60 k-points, bands at 19 k-points): 2.1 min on 16 vCPUs (Intel Xeon).", "Together these used 46 vCPU-hours."]}}